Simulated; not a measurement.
{"formula": "Ca2Mg2In2N", "space_group": "I4_1/amd", "property": "electric field gradients and quadrupole couplings", "method": {"name": "r²SCAN", "program": "dft", "known_error": "In our tests on 74 crystals, 83 quadrupole couplings of various elements lay typically 10% from the measured ones, and within 25% four times in five, though small ones can be far off."}, "notes": ["The gradients are for atoms at rest. Vzz is the tensor's principal value of largest size. A coupling is the size of eQVzz/h, for the isotope's tabulated quadrupole moment Q (Stone, IAEA, INDC(NDS)-0833, 2021).", "Spin–orbit coupling is left out, which can move the gradients at and beside In. In our tests it moved some heavy elements' by next to nothing, and Bi's in Bi₂Se₃ by over half."], "caution": "Some of these results are doubtful; see the notes after them.", "structure": {"origin_choice": 2, "cell": {"a": 4.876, "c": 25.252}, "sites": [["Ca", "8e", 0, 0.25, 0.1263], ["Mg", "8e", 0, 0.25, 0.7916], ["In", "8e", 0, 0.25, 0.2846], ["N", "4a", 0, 0.75, 0.125]], "relaxed_in": "r²SCAN", "starting_structure": "a calculated one, made by putting other elements into a structure from the Materials Project or the Crystallography Open Database and relaxing it with the learned potential PET-OMat"}, "values": {"sites": {"Ca": {"Vzz_1e21_V_per_m2": -7.75, "asymmetry": 0.08, "isotope": "43Ca", "quadrupole_coupling_size_MHz": 7.64, "highest_NQR_line_MHz": 1.64}, "Mg": {"Vzz_1e21_V_per_m2": -2.58, "asymmetry": 0.14, "isotope": "25Mg", "quadrupole_coupling_size_MHz": 12.4, "highest_NQR_line_MHz": 3.71}, "In": {"Vzz_1e21_V_per_m2": -5.66, "asymmetry": 0.01, "Vzz_axis": "along c", "isotope": "115In", "quadrupole_coupling_size_MHz": 106, "highest_NQR_line_MHz": 17.6}, "N": {"Vzz_1e21_V_per_m2": 3.19, "asymmetry": 0.0, "isotope": "14N", "quadrupole_coupling_size_MHz": 1.58, "highest_NQR_line_MHz": 1.18}}}, "ground_state": {"method": "r²SCAN", "program": "dft", "energy_above_hull_meV_per_atom": 42, "magnetic_order": "none"}, "notes_on_the_results": {"notes": ["At In, a coarser mesh of k-points changes the gradient by 5%.", "By Löwdin's projections, In's p orbital along the axis of Vzz holds 0.94 electrons, and the two across it 0.96 each on average. These counts move charge from anions to cations, so they compare only between sites with like neighbours, and to about 0.03 electron. In our tests an imbalance of under 0.2 electron followed the gradient poorly.", "At Ca, Mg and N, a coarser mesh of k-points may change the gradient by up to a quarter, or by 0.04 × 10²¹ V/m² where it is small."]}, "run_times": {"this_property": ["r²SCAN single point with electric field gradients (14 atoms, 675 k-points): 11 s on 16 vCPUs (AMD EPYC).", "r²SCAN single point with electric field gradients (14 atoms, 288 k-points): 20 s on 4 vCPUs (AMD EPYC).", "r²SCAN single point (14 atoms, 288 k-points): 32 s on 4 vCPUs (AMD EPYC).", "Together these used 6.4 vCPU-minutes."]}}